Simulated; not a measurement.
{"formula": "DyBO3", "space_group": "P-1", "property": "band gap", "method": {"name": "HSE06, without phonons or spin–orbit coupling", "program": "our DFT code"}, "notes": ["Real 4f levels can lie within the gap, and absorb light below it.", "The remaining notes are on the crystal's structure and ground state.", "The measured crystal that matches it was made under high pressure, and may be only metastable at normal pressure.", "A real form can lie above another if it is made at high pressure or temperature. DFT can also misrank two forms, as r²SCAN puts rutile above anatase, and hcp Co above bcc.", "Dy is calculated as trivalent, with its 4f electrons held in the core, so their moment and levels are left out. Its PAW file is pslibrary's, regenerated with an added f projector that was set by agreement with VASP."], "caution": "The crystal's structure or ground state is in some doubt; see the notes after the results.", "values": {"band_gap_eV": 7.27, "gap_type": "direct", "valence_top_at": "Γ", "conduction_bottom_at": "Γ", "least_direct_gap_eV": 7.27}, "structure": {"cell": {"a": 6.109, "b": 6.35, "c": 6.354, "alpha": 92.3, "beta": 107.82, "gamma": 108.03}, "sites": [["Dy", "2i", 0.0542, 0.3435, 0.2712], ["Dy", "2i", 0.4396, 0.2209, 0.8189], ["B", "2i", 0.0225, 0.7863, 0.2386], ["B", "2i", 0.4853, 0.2675, 0.2793], ["O", "2i", 0.0355, 0.0243, 0.774], ["O", "2i", 0.0906, 0.3688, 0.6451], ["O", "2i", 0.1528, 0.7174, 0.1246], ["O", "2i", 0.3697, 0.385, 0.1274], ["O", "2i", 0.3815, 0.8392, 0.7958], ["O", "2i", 0.4451, 0.261, 0.4762]], "relaxed_in": "r²SCAN", "starting_structure": "a measured one from the Crystallography Open Database"}, "ground_state": {"method": "r²SCAN", "program": "our DFT code", "energy_above_hull_meV_per_atom": 23, "band_gap_eV": 6.13, "magnetic_order_without_4f_moments": "none"}, "notes_on_the_results": {"notes": ["The remaining notes are on the crystal's structure and ground state.", "The crystal lies 23 meV per atom above another structure of this formula, one built by analogy with a form of ErBO₃, in space group C2/c."], "on_the_method": {"known_error": "In our tests on 19 crystals other than halides to which it gave over 6 eV, HSE06 missed the measured gap, mostly an edge of absorption, by 0.65 eV on average, and was usually too narrow."}}, "run_times": {"this_property": ["Our DFT code, HSE06 single point with band energies (20 atoms, 3×3×3 k-mesh, bands at 10 k-points): 2.5 min on 16 vCPUs (AMD EPYC)."]}}